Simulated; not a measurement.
{"formula": "Ag3NbO4", "space_group": "Pmn2_1", "property": "effective masses", "method": {"name": "r²SCAN without spin–orbit coupling or phonons, as the bare bands' conductivity masses, averaged over each edge's carriers at 300 K", "program": "The DFT code and BoltzTraP2 26.3.1"}, "notes": ["A carrier's mass is the harmonic mean over directions.", "The distance to the next band is the least at one k-point, among the states within 0.1 eV of the edge.", "The remaining notes are on the crystal's structure and ground state.", "r²SCAN puts Cu's and Ag's filled d levels too high, so such a compound's gap is typically 0.8 to 1.5 eV too narrow, and can close."], "caution": "Some of these results are doubtful; see the notes after them.", "values": {"electron_mass_mₑ": 1.5, "electron_masses_by_direction_mₑ": {"along a": 1.1, "along c": 1.5, "along b": 2.2}, "electron_density_of_states_mass_mₑ": 1.6, "effective_density_of_conduction_states_at_300_K_per_cm3": 5e+19, "conduction_bottom_at": "Γ", "distance_to_the_next_conduction_band_eV": 1.58, "hole_mass_mₑ": 2.7, "hole_masses_by_direction_mₑ": {"along a": 1.3, "along b": 4.1, "along c": 12}, "hole_density_of_states_mass_mₑ": 4.6, "effective_density_of_valence_states_at_300_K_per_cm3": 2.5e+20, "valence_top_at": "Γ", "distance_to_the_next_valence_band_eV": 0.0}, "structure": {"cell": {"a": 7.294, "b": 6.641, "c": 5.384}, "sites": [["Ag", "2a", 0, 0.1925, 0], ["Ag", "4b", 0.1957, 0.1795, 0.4944], ["Nb", "2a", 0, 0.7019, 0.4383], ["O", "2a", 0, 0.4389, 0.5427], ["O", "2a", 0, 0.7101, 0.1], ["O", "4b", 0.2131, 0.8355, 0.5501]], "relaxed_in": "r²SCAN", "starting_structure": "a calculated one from the Alexandria database"}, "ground_state": {"method": "r²SCAN", "program": "dft", "energy_above_hull_meV_per_atom": 90, "magnetic_order": "none"}, "notes_on_the_results": {"notes": ["The gap of these bands, 1.47 eV, is well under HSE06's with spin–orbit coupling, 2.49, so their edges may be other states than the real ones, or have other shapes.", "The remaining notes are on the crystal's structure and ground state.", "Another structure of this formula, one built by analogy with a form of Ag₃VO₄, in space group C2/c, lies 35 meV per atom below the crystal."], "on_the_method": {"known_error": "These bands' gap is far from HSE06's, which our tests don't cover, and a light band's mass can then be off by a factor of two or more."}}, "run_times": {"this_property": ["r²SCAN single point with band energies, 5 runs (16 atoms, 48 k-points): from 10 s (bands at 50 k-points) to 35 s (bands at 320 k-points) on 16 vCPUs, summing to 2.3 min.", "BoltzTraP2, band interpolation and Boltzmann transport (16 atoms, 5 bands, 499 irreducible k-points): 7 s on 4 vCPUs (AMD EPYC).", "Together these used 37 vCPU-minutes."]}}